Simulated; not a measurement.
{"formula": "CsV2OS2", "space_group": "P4/mmm", "property": "surface energy and work function", "of": {"face": "(1 0 1)", "terminations": ["S, with CsV at 0.73 Å beneath it as cut", "VO, with S at 1.02 Å beneath it as cut"]}, "method": {"name": "r²SCAN on a slab", "program": "dft", "known_error": "In our r²SCAN tests on four faces of Fe and Ni, work functions were 0.25 to 1.0 eV too low, and Fe's mean surface energy matched measurement; other magnets' are untested."}, "notes": ["The slab was started in the crystal's magnetic order, and no other was tried at the face.", "The surface stress is rough: in our test on one face of a metal, it went from 0.8 to 1.9 N/m with the mesh and the thickness.", "The moments are sizes, for each element's outermost atoms, however deep those lie. Each is within a sphere whose radius is about 0.4 of its atom's shortest bond, so a change in that bond at the face changes the value by that alone.", "The slab's two sides differ, so its energy and stress are their means, and any pair of numbers is in the order of the terminations.", "The slab is bare and stoichiometric. A learned potential (PET-OMat) chose its cut and starting positions, from which r²SCAN relaxed it, with its middle held. A reconstruction may have been missed, and no other thickness was tried.", "The remaining notes are on the crystal's structure and ground state.", "Without a U, r²SCAN can turn an insulating sulfide or selenide with moments into a metal, as r²SCAN did GaV₄S₈ in our tests, though most such metals had no gap in HSE06 either.", "r²SCAN can give a metal moments that are too large, or that the real one lacks, and can choose the wrong order.", "r²SCAN's large moments on V made several metals' volumes over 5% too large in our tests."], "values": {"mean_surface_energy_J_per_m2": 0.79, "work_function_eV": [3.54, 2.89], "mean_tensile_surface_stress_averaged_over_directions_N_per_m": 1.2, "outer_atoms_move_out_from_slab_middle_A": [{"S": -0.06}, {"V": -0.17, "O": 0.04}], "moment_within_spheres_of_topmost_atoms_μB": [{"V": 1.58}, {"V": 1.7}], "their_moment_within_spheres_in_the_crystal_μB": [{"V": 1.61}, {"V": 1.61}]}, "structure": {"cell": {"a": 3.968, "c": 7.579}, "sites": [["Cs", "1a", 0, 0, 0], ["V", "2e", 0, 0.5, 0.5], ["O", "1b", 0, 0, 0.5], ["S", "2h", 0.5, 0.5, 0.2911]], "relaxed_in": "r²SCAN", "starting_structure": "a calculated one from the Materials Project", "slab": {"atoms": 36, "thickness_A": 10.5, "surface_cell": {"a": 3.97, "b": 17.11, "gamma": 90.0}}}, "ground_state": {"method": "r²SCAN", "program": "dft", "energy_above_hull_meV_per_atom": 0, "magnetic_order": "antiferromagnetic"}, "notes_on_the_results": {"notes": ["The cut breaks 11.8 Cs–S (3.57 Å), 5.9 V–S (2.54 Å), 5.9 V–V (2.81 Å), 2.9 Cs–O (3.79 Å) and 2.9 V–O (1.98 Å) bonds per nm², for the two new faces together.", "Another cut of this face gives 0.78 J/m²."]}, "run_times": {"this_property": ["The learned potential PET-OMat, first guess at the structure, which DFT may not use (12 atoms): 9 s on 4 vCPUs (Intel Xeon).", "The learned potential PET-OMat, screening and relaxations of candidate slabs, 3 runs (at most 96 atoms): from 68 s (1 face) to 3.8 min (12 faces) on 16 vCPUs, summing to 6.3 min.", "r²SCAN relaxation in a fixed cell, 4 runs (spin-polarised, cell with vacuum): from 26 s (24 atoms, 49 k-points, 4 steps) to 6.3 min (96 atoms, 10 k-points, 6 steps) on 16 vCPUs (AMD EPYC), summing to 11 min.", "r²SCAN single point, 7 runs (spin-polarised): from 32 s (24 atoms, 100 k-points, cell with vacuum) to 5.4 min (96 atoms, 21 k-points, cell with vacuum) on 16 vCPUs (AMD EPYC), summing to 12 min.", "Together these used 7.8 vCPU-hours.", "These runs were for 4 cuts of its faces together."]}}